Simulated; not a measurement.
{"formula": "Ag6GaSn", "space_group": "P4/mmm", "property": "Mössbauer parameters", "of": {"nucleus": "119Sn"}, "method": {"name": "r²SCAN", "program": "dft", "known_error": "In our tests its isomer shifts missed 27 measured ones by 0.12 mm/s on average, and its splittings were typically a quarter off, and too large for tin(II)."}, "notes": ["The parameters are for atoms at rest. Velocities are for the γ ray of 23.87 keV. The splitting has the sign of eQVzz, for the excited level's tabulated quadrupole moment Q of −132 mb (Stone, IAEA, INDC(NDS)-0833, 2021).", "The isomer shift is against CaSnO₃ or SnO₂, from the density at the nucleus by a straight line that is fitted to the measured shifts of 27 sites. How well it ranks similar crystals hasn't been tested.", "Spin–orbit coupling is left out, which can move the gradients at and beside Sn. In our tests it moved some heavy elements' by next to nothing, and Bi's in Bi₂Se₃ by over half.", "The remaining notes are on the crystal's structure and ground state.", "r²SCAN puts grey tin, the reference for Sn, about 0.1 eV per atom too far below white tin, the metal (against the real difference in Mehl et al., arXiv:2010.07168). So a metal's formation energy can be about 0.1 eV too high for each Sn atom, as our fit to measured intermetallics also finds, with a wide scatter. That changes its energy above the hull only where elemental Sn is a competing phase."], "values": {"sites": {"Sn": {"isomer_shift_mm_per_s": 2.13, "quadrupole_splitting_mm_per_s": -0.11, "Vzz_1e21_V_per_m2": 1.34, "asymmetry": 0, "Vzz_axis": "along c"}}}, "structure": {"cell": {"a": 4.146, "c": 8.332}, "sites": [["Ag", "1a", 0, 0, 0], ["Ag", "1b", 0, 0, 0.5], ["Ag", "4i", 0, 0.5, 0.2393], ["Ga", "1c", 0.5, 0.5, 0], ["Sn", "1d", 0.5, 0.5, 0.5]], "relaxed_in": "r²SCAN", "starting_structure": "a calculated one from the Alexandria database"}, "ground_state": {"method": "r²SCAN", "program": "dft", "energy_above_hull_meV_per_atom": 47, "magnetic_order": "none"}, "notes_on_the_results": {"notes": ["At Sn, a coarser mesh of k-points changes the quadrupole splitting by 0.02 mm/s.", "By Löwdin's projections, Sn's valence shell holds 1.67 s and 3.18 p electrons, of which the p orbital along the axis of Vzz holds 1.06 electrons, and the two across it 1.06 each on average. These counts move charge from anions to cations, so they compare only between sites with like neighbours, and to about 0.03 electron. In our tests an imbalance of under 0.2 electron followed the gradient poorly. In a few test crystals an s electron was worth about +3.6 mm/s of shift, and a p electron −0.4."]}, "run_times": {"this_property": ["r²SCAN single point with electric field gradients (8 atoms, 2,744 k-points): 15 s on 16 vCPUs (AMD EPYC).", "r²SCAN single point with electric field gradients (8 atoms, 1,280 k-points): 27 s on 4 vCPUs (AMD EPYC).", "r²SCAN single point (8 atoms, 576 k-points): 23 s on 4 vCPUs (AMD EPYC).", "Together these used 7.3 vCPU-minutes."]}}